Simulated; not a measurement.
{"series": "Gases in amorphous MgAl₂O₄", "what_changes": "the gas", "about": "These values are gathered from the members' own records, and the series may have further members that aren't given here. A pair of members is compared in the methods that have both. The methods disagree on it if two put it in opposite orders, each by more than any stated margin, and it's otherwise too close to tell if one is within that margin. Signs are counted likewise. A percentage is null where the mean size is within the margin. Agreement between methods doesn't show that they're right.", "quantities": [{"quantity": "the energy of solution at the lowest site, above the free gas, in eV", "methods_and_checks": ["Plane-wave PAW DFT in VASP 6.6.1, at Γ, as medians over up to five periodic amorphous cells of about 100 to 150 atoms, each with one whole, neutral molecule or atom of the gas. The cells were quenched by a learned potential, or built by bond switching with an assumed chemistry, and then relaxed by DFT. A learned potential proposed the sites and paths, with N₂ standing in for O₂ and NO, and r²SCAN+rVV10 converged those that decide. The other methods are single points at its structures, and r²SCAN alone lacks long-range dispersion. There is no zero-point or thermal term. Only the whole gas is followed. One that reacts with a film may be held more tightly, or pass through in another form, which these values leave out. r²SCAN+rVV10's medians, with zero-point energy, were compared with measurements by marks that were set beforehand. For He, Ne, H₂, O₂, Ar and N₂ in plain, melt-quenched amorphous SiO₂ they're 0.07 eV from silica glass's heats of solution on average, and five bind too strongly. That passes the mark of 0.1 eV, but is 64% of their mean size, so it shows little more than that they're small. SiO₂ of ordinary density that was built by bond switching does the same. No other member was checked."], "members": [{"member": "He", "note": "In 5 of 5 cells, r²SCAN+rVV10 gives 0.23, 0.03, 0.27, 0.18 and 0.05.", "r²SCAN+rVV10": 0.18, "rev-vdW-DF2": 0.22, "PBE0-D3(BJ)": 0.18, "r²SCAN": 0.23}, {"member": "Ne", "note": "In 5 of 5 cells, r²SCAN+rVV10 gives 0.37, -0.03, 0.47, 0.27 and 0.02.", "r²SCAN+rVV10": 0.27, "rev-vdW-DF2": 0.45, "PBE0-D3(BJ)": 0.43, "r²SCAN": 0.4}, {"member": "Ar", "note": "In 5 of 5 cells, r²SCAN+rVV10 gives 1.79, 0.53, 1.97, 1.39 and 0.70.", "r²SCAN+rVV10": 1.39, "rev-vdW-DF2": 1.52, "PBE0-D3(BJ)": 1.39, "r²SCAN": 1.68}, {"member": "Kr", "note": "In 5 of 5 cells, r²SCAN+rVV10 gives 2.75, 0.98, 2.74, 2.09 and 1.16.", "r²SCAN+rVV10": 2.09, "rev-vdW-DF2": 2.29, "PBE0-D3(BJ)": 1.97, "r²SCAN": 2.44}, {"member": "H₂", "note": "In 5 of 5 cells, r²SCAN+rVV10 gives 0.19, -0.04, 0.29, 0.12 and -0.08.", "r²SCAN+rVV10": 0.12, "rev-vdW-DF2": 0.18, "PBE0-D3(BJ)": 0.07, "r²SCAN": 0.24}, {"member": "H₂O", "note": "In 5 of 5 cells, r²SCAN+rVV10 gives -0.63, -0.70, -0.29, -0.52 and -1.29. Doubts: the gas often reacted with the film in the learned potential.", "r²SCAN+rVV10": -0.63, "rev-vdW-DF2": -0.32, "PBE0-D3(BJ)": -0.61, "r²SCAN": -0.39}, {"member": "N₂", "note": "In 5 of 5 cells, r²SCAN+rVV10 gives 1.86, 0.47, 1.85, 0.91 and 0.65. Doubts: the gas is partly an ion.", "r²SCAN+rVV10": 0.91, "rev-vdW-DF2": 1.02, "PBE0-D3(BJ)": 1.02, "r²SCAN": 1.25}, {"member": "O₂", "note": "In 5 of 5 cells, r²SCAN+rVV10 gives 1.16, 0.34, 1.31, 0.63 and 0.27. Doubts: the gas is partly an ion.", "r²SCAN+rVV10": 0.63, "rev-vdW-DF2": 0.72, "PBE0-D3(BJ)": 0.97, "r²SCAN": 0.95}], "agreement": {"margin": 0.05, "all methods but r²SCAN": {"on_each_member's_sign": {"agree": 8, "disagree": 0}, "on_each_pair's_order": {"agree": 26, "disagree": 0, "too_close_to_tell": 2}}, "all methods": {"on_each_member's_sign": {"agree": 8, "disagree": 0}, "on_each_pair's_order": {"agree": 26, "disagree": 0, "too_close_to_tell": 2}}, "rev-vdW-DF2 against r²SCAN+rVV10": {"on_each_member's_sign": {"agree": 8, "disagree": 0}, "on_each_pair's_order": {"agree": 27, "disagree": 0, "too_close_to_tell": 1}, "mean_difference": 0.14, "mean_absolute_difference_as_percent_of_the_mean_size": 18.0, "mean_absolute_difference_in_changes_between_members_as_percent_of_their_mean_size": 10.3}, "PBE0-D3(BJ) against r²SCAN+rVV10": {"on_each_member's_sign": {"agree": 8, "disagree": 0}, "on_each_pair's_order": {"agree": 27, "disagree": 0, "too_close_to_tell": 1}, "mean_difference": 0.0575, "mean_absolute_difference_as_percent_of_the_mean_size": 12.9, "mean_absolute_difference_in_changes_between_members_as_percent_of_their_mean_size": 16.5}, "r²SCAN against r²SCAN+rVV10": {"on_each_member's_sign": {"agree": 8, "disagree": 0}, "on_each_pair's_order": {"agree": 27, "disagree": 0, "too_close_to_tell": 1}, "mean_difference": 0.23, "mean_absolute_difference_as_percent_of_the_mean_size": 29.6, "mean_absolute_difference_in_changes_between_members_as_percent_of_their_mean_size": 13.7}}}, {"quantity": "the barrier to permeation, which is the highest energy on the lowest endless path minus the free gas's, in eV", "methods_and_checks": ["Plane-wave PAW DFT in VASP 6.6.1, at Γ, as medians over up to five periodic amorphous cells of about 100 to 150 atoms, each with one whole, neutral molecule or atom of the gas. The cells were quenched by a learned potential, or built by bond switching with an assumed chemistry, and then relaxed by DFT. A learned potential proposed the sites and paths, with N₂ standing in for O₂ and NO, and r²SCAN+rVV10 converged those that decide. The other methods are single points at its structures, and r²SCAN alone lacks long-range dispersion. There is no zero-point or thermal term. Only the whole gas is followed. One that reacts with a film may be held more tightly, or pass through in another form, which these values leave out. r²SCAN+rVV10's medians, with zero-point energy, were compared with measurements by marks that were set beforehand. Plain, melt-quenched amorphous SiO₂ passes, against silica glass. For He, Ne, H₂, O₂, Ar and N₂ the barriers to diffusion are off by 0.11 eV (14%) on average, and the permeabilities, at 200 to 1,000 °C, by a factor of 5. With Kr too, the permeabilities' activation energies are off by 0.16 eV (19%). Ar's barriers are too high, and O₂'s and N₂'s too low. SiO₂ of ordinary density that was built by bond switching is too open: its permeabilities are about 30 times too high, and their activation energies just miss their mark of 25%. A looser set of four barriers to diffusion, whose real films may differ from these cells, is off by 44%, and misses its mark of 35%. He's in amorphous ZrSiO₄ is within 1%, and water's is too low by under 10% in SiO₂ and by about a quarter in porous SiCOH, but H₂'s in hydrogenated carbon is six times too high. Against membranes that probably have pores or defects, with no mark, the activation energies of He and H₂ in SiC:H are six to eight times too high, and in the most methylated SiCOH, He's is about 20% too high and CO₂'s a third of the measured one. So a deposited film may pass a gas far more easily than these cells do. No other member was checked."], "members": [{"member": "He", "note": "In 5 of 5 cells, r²SCAN+rVV10 gives 1.68, 1.71, 1.55, 1.42 and 1.23.", "r²SCAN+rVV10": 1.55, "rev-vdW-DF2": 1.65, "PBE0-D3(BJ)": 1.49, "r²SCAN": 1.6}, {"member": "Ne", "note": "In 5 of 5 cells, r²SCAN+rVV10 gives 2.87, 2.07, 2.63, 2.38 and 2.28.", "r²SCAN+rVV10": 2.38, "rev-vdW-DF2": 2.51, "PBE0-D3(BJ)": 2.55, "r²SCAN": 2.53}, {"member": "Ar", "note": "In 5 of 5 cells, r²SCAN+rVV10 gives 5.38, 4.39, 4.88, 4.15 and 4.10. Doubts: a lower path may have been missed.", "r²SCAN+rVV10": 4.39, "rev-vdW-DF2": 4.44, "PBE0-D3(BJ)": 4.42, "r²SCAN": 4.72}, {"member": "Kr", "note": "In 5 of 5 cells, r²SCAN+rVV10 gives 7.05, 5.22, 5.80, 5.67 and 5.22. Doubts: a lower path may have been missed.", "r²SCAN+rVV10": 5.67, "rev-vdW-DF2": 5.78, "PBE0-D3(BJ)": 5.51, "r²SCAN": 6.03}, {"member": "H₂", "note": "In 5 of 5 cells, r²SCAN+rVV10 gives 2.17, 1.84, 1.97, 1.54 and 1.51. Doubts: a lower path may have been missed.", "r²SCAN+rVV10": 1.84, "rev-vdW-DF2": 1.83, "PBE0-D3(BJ)": 1.73, "r²SCAN": 1.96}, {"member": "H₂O", "note": "In 2 of 5 cells, r²SCAN+rVV10 gives 2.42 and 1.96. Doubts: the gas often reacted with the film in DFT; the cells with no path may be the higher ones; in DFT the gas reacts on its path.", "r²SCAN+rVV10": 2.19, "rev-vdW-DF2": 2.56, "PBE0-D3(BJ)": 2.1, "r²SCAN": 2.4}, {"member": "N₂", "note": "In 5 of 5 cells, r²SCAN+rVV10 gives 4.78, 3.79, 4.43, 3.74 and 3.67. Doubts: a lower path may have been missed; the gas is partly an ion; a relaxation failed.", "r²SCAN+rVV10": 3.79, "rev-vdW-DF2": 3.94, "PBE0-D3(BJ)": 3.92, "r²SCAN": 4.11}, {"member": "O₂", "note": "In 5 of 5 cells, r²SCAN+rVV10 gives 4.25, 3.14, 3.42, 3.11 and 3.05. Doubts: the gas sometimes reacted with the film in DFT; the gas is partly an ion; spin has passed to the film; a cell's value may be too low; a lower path may have been missed; a relaxation failed; another electronic state may be lower; in DFT the gas reacts on its path; a cell's highest top wasn't reached.", "r²SCAN+rVV10": 3.14, "rev-vdW-DF2": 3.26, "PBE0-D3(BJ)": 3.63, "r²SCAN": 3.48}], "agreement": {"margin": 0.05, "all methods but r²SCAN": {"on_each_member's_sign": {"agree": 8, "disagree": 0}, "on_each_pair's_order": {"agree": 27, "disagree": 0, "too_close_to_tell": 1}}, "all methods": {"on_each_member's_sign": {"agree": 8, "disagree": 0}, "on_each_pair's_order": {"agree": 27, "disagree": 0, "too_close_to_tell": 1}}, "rev-vdW-DF2 against r²SCAN+rVV10": {"on_each_member's_sign": {"agree": 8, "disagree": 0}, "on_each_pair's_order": {"agree": 27, "disagree": 0, "too_close_to_tell": 1}, "mean_difference": 0.128, "mean_absolute_difference_as_percent_of_the_mean_size": 4.2, "mean_absolute_difference_in_changes_between_members_as_percent_of_their_mean_size": 6.9}, "PBE0-D3(BJ) against r²SCAN+rVV10": {"on_each_member's_sign": {"agree": 8, "disagree": 0}, "on_each_pair's_order": {"agree": 28, "disagree": 0}, "mean_difference": 0.05, "mean_absolute_difference_as_percent_of_the_mean_size": 5.0, "mean_absolute_difference_in_changes_between_members_as_percent_of_their_mean_size": 14.2}, "r²SCAN against r²SCAN+rVV10": {"on_each_member's_sign": {"agree": 8, "disagree": 0}, "on_each_pair's_order": {"agree": 28, "disagree": 0}, "mean_difference": 0.235, "mean_absolute_difference_as_percent_of_the_mean_size": 7.5, "mean_absolute_difference_in_changes_between_members_as_percent_of_their_mean_size": 8.3}}}, {"quantity": "the barrier to diffusion, which is the highest energy on the lowest endless path minus the lowest site's, in eV", "methods_and_checks": ["Plane-wave PAW DFT in VASP 6.6.1, at Γ, as medians over up to five periodic amorphous cells of about 100 to 150 atoms, each with one whole, neutral molecule or atom of the gas. The cells were quenched by a learned potential, or built by bond switching with an assumed chemistry, and then relaxed by DFT. A learned potential proposed the sites and paths, with N₂ standing in for O₂ and NO, and r²SCAN+rVV10 converged those that decide. The other methods are single points at its structures, and r²SCAN alone lacks long-range dispersion. There is no zero-point or thermal term. Only the whole gas is followed. One that reacts with a film may be held more tightly, or pass through in another form, which these values leave out. r²SCAN+rVV10's medians, with zero-point energy, were compared with measurements by marks that were set beforehand. Plain, melt-quenched amorphous SiO₂ passes, against silica glass. For He, Ne, H₂, O₂, Ar and N₂ the barriers to diffusion are off by 0.11 eV (14%) on average, and the permeabilities, at 200 to 1,000 °C, by a factor of 5. With Kr too, the permeabilities' activation energies are off by 0.16 eV (19%). Ar's barriers are too high, and O₂'s and N₂'s too low. SiO₂ of ordinary density that was built by bond switching is too open: its permeabilities are about 30 times too high, and their activation energies just miss their mark of 25%. A looser set of four barriers to diffusion, whose real films may differ from these cells, is off by 44%, and misses its mark of 35%. He's in amorphous ZrSiO₄ is within 1%, and water's is too low by under 10% in SiO₂ and by about a quarter in porous SiCOH, but H₂'s in hydrogenated carbon is six times too high. Against membranes that probably have pores or defects, with no mark, the activation energies of He and H₂ in SiC:H are six to eight times too high, and in the most methylated SiCOH, He's is about 20% too high and CO₂'s a third of the measured one. So a deposited film may pass a gas far more easily than these cells do. No other member was checked."], "members": [{"member": "He", "note": "In 5 of 5 cells, r²SCAN+rVV10 gives 1.45, 1.67, 1.29, 1.24 and 1.18.", "r²SCAN+rVV10": 1.29, "rev-vdW-DF2": 1.33, "PBE0-D3(BJ)": 1.23, "r²SCAN": 1.27}, {"member": "Ne", "note": "In 5 of 5 cells, r²SCAN+rVV10 gives 2.50, 2.11, 2.16, 2.12 and 2.26.", "r²SCAN+rVV10": 2.16, "rev-vdW-DF2": 2.22, "PBE0-D3(BJ)": 2.12, "r²SCAN": 2.13}, {"member": "Ar", "note": "In 5 of 5 cells, r²SCAN+rVV10 gives 3.59, 3.86, 2.91, 2.76 and 3.40. Doubts: a lower path may have been missed.", "r²SCAN+rVV10": 3.4, "rev-vdW-DF2": 3.29, "PBE0-D3(BJ)": 3.36, "r²SCAN": 3.4}, {"member": "Kr", "note": "In 5 of 5 cells, r²SCAN+rVV10 gives 4.30, 4.24, 3.06, 3.58 and 4.05. Doubts: a lower path may have been missed.", "r²SCAN+rVV10": 4.05, "rev-vdW-DF2": 4.08, "PBE0-D3(BJ)": 3.88, "r²SCAN": 4.02}, {"member": "H₂", "note": "In 5 of 5 cells, r²SCAN+rVV10 gives 1.98, 1.88, 1.69, 1.41 and 1.60. Doubts: a lower path may have been missed.", "r²SCAN+rVV10": 1.69, "rev-vdW-DF2": 1.71, "PBE0-D3(BJ)": 1.6, "r²SCAN": 1.66}, {"member": "H₂O", "note": "In 2 of 5 cells, r²SCAN+rVV10 gives 2.71 and 2.48. Doubts: the gas often reacted with the film in DFT; the cells with no path may be the higher ones; in DFT the gas reacts on its path.", "r²SCAN+rVV10": 2.59, "rev-vdW-DF2": 2.74, "PBE0-D3(BJ)": 2.46, "r²SCAN": 2.55}, {"member": "N₂", "note": "In 5 of 5 cells, r²SCAN+rVV10 gives 2.93, 3.33, 2.57, 2.83 and 3.02. Doubts: a lower path may have been missed; the gas is partly an ion; a relaxation failed.", "r²SCAN+rVV10": 2.93, "rev-vdW-DF2": 2.9, "PBE0-D3(BJ)": 2.9, "r²SCAN": 2.9}, {"member": "O₂", "note": "In 5 of 5 cells, r²SCAN+rVV10 gives 3.09, 2.80, 2.11, 2.48 and 2.78. Doubts: the gas sometimes reacted with the film in DFT; the gas is partly an ion; spin has passed to the film; a cell's value may be too low; a lower path may have been missed; a relaxation failed; another electronic state may be lower; in DFT the gas reacts on its path; a cell's highest top wasn't reached.", "r²SCAN+rVV10": 2.78, "rev-vdW-DF2": 2.52, "PBE0-D3(BJ)": 2.79, "r²SCAN": 2.73}], "agreement": {"margin": 0.05, "all methods but r²SCAN": {"on_each_member's_sign": {"agree": 8, "disagree": 0}, "on_each_pair's_order": {"agree": 27, "disagree": 1}}, "all methods": {"on_each_member's_sign": {"agree": 8, "disagree": 0}, "on_each_pair's_order": {"agree": 27, "disagree": 1}}, "rev-vdW-DF2 against r²SCAN+rVV10": {"on_each_member's_sign": {"agree": 8, "disagree": 0}, "on_each_pair's_order": {"agree": 27, "disagree": 1}, "mean_difference": -0.0125, "mean_absolute_difference_as_percent_of_the_mean_size": 3.4, "mean_absolute_difference_in_changes_between_members_as_percent_of_their_mean_size": 13.0}, "PBE0-D3(BJ) against r²SCAN+rVV10": {"on_each_member's_sign": {"agree": 8, "disagree": 0}, "on_each_pair's_order": {"agree": 28, "disagree": 0}, "mean_difference": -0.0687, "mean_absolute_difference_as_percent_of_the_mean_size": 2.7, "mean_absolute_difference_in_changes_between_members_as_percent_of_their_mean_size": 6.4}, "r²SCAN against r²SCAN+rVV10": {"on_each_member's_sign": {"agree": 8, "disagree": 0}, "on_each_pair's_order": {"agree": 28, "disagree": 0}, "mean_difference": -0.0288, "mean_absolute_difference_as_percent_of_the_mean_size": 1.1, "mean_absolute_difference_in_changes_between_members_as_percent_of_their_mean_size": 1.5}}}]}